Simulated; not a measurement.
{"formula": "Mg4AuSn", "space_group": "Pnma", "property": "Mössbauer parameters", "of": {"nucleus": "119Sn"}, "method": {"name": "r²SCAN", "program": "dft", "known_error": "In our tests its isomer shifts missed 27 measured ones by 0.12 mm/s on average, and its splittings were typically a quarter off, and too large for tin(II)."}, "notes": ["The parameters are for atoms at rest. Velocities are for the γ ray of 23.87 keV. The splitting has the sign of eQVzz, for the excited level's tabulated quadrupole moment Q of −132 mb (Stone, IAEA, INDC(NDS)-0833, 2021).", "The isomer shift is against CaSnO₃ or SnO₂, from the density at the nucleus by a straight line that is fitted to the measured shifts of 27 sites. How well it ranks similar crystals hasn't been tested.", "Spin–orbit coupling is left out, which can move the gradients at and beside Au and Sn. In our tests it moved some heavy elements' by next to nothing, and Bi's in Bi₂Se₃ by over half."], "structure": {"cell": {"a": 7.834, "b": 3.572, "c": 18.182}, "sites": [["Mg", "4c", 0.018, 0.25, 0.0641], ["Mg", "4c", 0.0657, 0.25, 0.7997], ["Mg", "4c", 0.1176, 0.25, 0.3459], ["Mg", "4c", 0.1249, 0.25, 0.5473], ["Au", "4c", 0.2488, 0.25, 0.9419], ["Sn", "4c", 0.2531, 0.25, 0.1882]], "relaxed_in": "r²SCAN", "starting_structure": "a calculated one from the Alexandria database"}, "values": {"sites": {"Sn": {"isomer_shift_mm_per_s": 2.15, "quadrupole_splitting_mm_per_s": -1.68, "Vzz_1e21_V_per_m2": 19.7, "asymmetry": 0.4, "Vzz_axis": "along b"}}}, "ground_state": {"method": "r²SCAN", "program": "dft", "energy_above_hull_meV_per_atom": 42, "magnetic_order": "none"}, "notes_on_the_results": {"notes": ["By Löwdin's projections, Sn's valence shell holds 1.79 s and 4.03 p electrons, of which the p orbital along the axis of Vzz holds 1.07 electrons, and the two across it 1.48 each on average. These counts move charge from anions to cations, so they compare only between sites with like neighbours, and to about 0.03 electron. In our tests such counts followed large changes of a gradient, but not always those of about 10%. In a few test crystals an s electron was worth about +3.6 mm/s of shift, and a p electron −0.4."]}, "run_times": {"this_property": ["r²SCAN single point with electric field gradients, 2 runs (24 atoms): 38 s (180 k-points) and 63 s (360 k-points) on 16 vCPUs (Intel Xeon).", "r²SCAN single point (24 atoms, 180 k-points): 50 s on 16 vCPUs (Intel Xeon).", "Together these used 40 vCPU-minutes."]}}